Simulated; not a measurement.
{"formula": "PtRhTe2", "space_group": "Amm2", "property": "relaxed structure and formation energy", "method": {"name": "r²SCAN", "program": "our DFT code", "known_error": "On compounds other than oxides and halides in our tests, it missed measured formation enthalpies by 0.06 eV per atom and volumes by 1.6% on average. Its competing phases and elements may have used any of our builds. Put on one zero, their energies agreed within 0.13 meV per atom in nine of ten, but about one magnetic run in fifty ended in another state."}, "notes": ["The values with spin–orbit coupling rest on a further run, with no atom moved. All the others leave it out. In our tests on six compounds, our DFT code and VASP differed by 0.01 eV per atom on average in the coupling's effect on the formation energy.", "The hull is built from a list of measured and predicted phases of these elements, in the same method. Most of those were relaxed by a learned potential and then loosely by DFT, which in a few left the potential's cell as it was.", "In our tests the cohesive energies of 22 transition metals missed by 0.4 eV per atom on average, and a compound carries its elements' errors in proportion.", "The states at the Fermi level are averaged over about 0.1 eV.", "A label such as Te1 counts that element's sites, in the structure's order.", "The formation energy is relative to fcc Pt, fcc Rh and trigonal Te.", "Our list of phases has no other structure of this formula, so none was compared."], "structure": {"cell": {"a": 5.005, "b": 4.837, "c": 7.567}, "sites": [["Pt", "2a", 0, 0, 0], ["Rh", "2b", 0.5, 0, 0.2069], ["Te", "2a", 0, 0, 0.3462], ["Te", "2b", 0.5, 0, 0.8595]], "relaxed_in": "r²SCAN", "before_relaxation": {"source": "a calculated one from the Alexandria database", "space_group": "Amm2", "cell": {"a": 5.024, "b": 4.84, "c": 7.687}, "sites": [["Pt", "2a", 0, 0, 0], ["Rh", "2b", 0.5, 0, 0.2015], ["Te", "2a", 0, 0, 0.3433], ["Te", "2b", 0.5, 0, 0.8565]]}}, "values": {"formation_energy_eV_per_atom": -0.242, "energy_above_hull_meV_per_atom": 151, "cohesive_energy_eV_per_atom": 4.16, "band_gap_eV": 0.0, "states_at_fermi_level_per_eV_per_atom": 0.49, "unenhanced_sommerfeld_coefficient_mJ_per_K2_per_mol_of_atoms": 1.16, "density_g_per_cm3": 10.03, "volume_Å3_per_atom": 22.9, "magnetic_order": "none", "formation_energy_with_spin_orbit_eV_per_atom": -0.213, "band_gap_with_spin_orbit_eV": 0.0, "states_at_fermi_level_with_spin_orbit_per_eV_per_atom": 0.48, "dimensions_of_bonding": 3, "is_polar": true, "nearest_neighbours_Å": {"Pt–Te": 2.62, "Rh–Te": 2.63}, "neighbours": {"Pt": "5 Te (1 at 2.62, 2 at 2.68 and 2 at 2.72 Å) and 2 Rh at 2.95 Å", "Rh": "5 Te (1 at 2.63, 2 at 2.68 and 2 at 2.72 Å) and 2 Pt at 2.95 Å", "Te1": "3 Pt (1 at 2.62 and 2 at 2.68 Å) and 2 Rh at 2.72 Å", "Te2": "3 Rh (1 at 2.63 and 2 at 2.68 Å) and 2 Pt at 2.72 Å"}, "lowest_mixture_of_other_formulas": [{"formula": "PtRh2Te4", "space_group": "Fd-3m", "share_of_atoms": 0.778, "formation_energy_eV_per_atom": -0.447, "structure_is_from": "our own calculations"}, {"formula": "RhPt3", "space_group": "I4/mmm", "share_of_atoms": 0.111, "formation_energy_eV_per_atom": -0.025, "structure_is_from": "the Materials Project"}, {"formula": "PtTe", "space_group": "R-3m", "share_of_atoms": 0.111, "formation_energy_eV_per_atom": -0.381, "structure_is_from": "the Materials Project"}], "energy_above_that_mixture_meV_per_atom": 151}, "notes_on_the_results": {"notes": ["DFT reaches this structure both by itself and after a learned potential has taken the relaxation's first steps. No distortion of lower symmetry was looked for, except any that an order of spins or orbitals brings, so the crystal may be unstable against one.", "Through its 5 Te, Pt shares edges with 6 Rh, and corners with 8 Pt (Pt–Te–Pt 116 to 134°). Through its 5 Te, Rh shares edges with 6 Pt, and corners with 8 Rh (Rh–Te–Rh 116 to 134°).", "No lower state came from starting with parallel or opposed spins."]}, "run_times": {"relaxation_and_ground_state": ["The learned potential PET-MAD, first guess at the structure, which DFT may not use (4 atoms): 12 s on 4 vCPUs (AMD EPYC).", "Our DFT code, r²SCAN single point, 10 runs: from 7 s (4 atoms, 90 k-points, spin-polarised) to 32 s (8 atoms, 192 k-points, spin-polarised, light settings) on 4 vCPUs (AMD EPYC), summing to 2.3 min.", "Our DFT code, r²SCAN relaxation, 3 runs (4 atoms): from 11 s (180 k-points, 6 steps) to 24 s (504 k-points, 9 steps) on 4 vCPUs (AMD EPYC), summing to 51 s.", "Our DFT code, r²SCAN relaxation (4 atoms, 2,400 k-points, 7 steps): 23 s on 16 vCPUs (AMD EPYC).", "Our DFT code, r²SCAN single point with band energies (4 atoms, 480 k-points, bands at 384 k-points): 17 s on 4 vCPUs (AMD EPYC).", "Our DFT code, r²SCAN single point with density of states (4 atoms, 1,728 k-points): 32 s on 4 vCPUs (AMD EPYC).", "Our DFT code, r²SCAN+SOC single point with density of states (4 atoms, 1,728 k-points): 31 s on 16 vCPUs (AMD EPYC).", "Together these used 31 vCPU-minutes."]}}